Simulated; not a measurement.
{"formula": "Na3RhH6", "space_group": "Pnma", "property": "effective masses", "method": {"name": "r²SCAN without spin–orbit coupling or phonons, as the bare bands' conductivity masses, averaged over each edge's carriers at 300 K", "program": "The DFT code and BoltzTraP2 26.3.1"}, "notes": ["A carrier's mass is the harmonic mean over directions.", "The distance to the next band is the least at one k-point, among the states within 0.1 eV of the edge.", "A density-of-states mass gives the effective density of states at 300 K, and can lie under the conductivity mass where a band isn't parabolic.", "Values are capped at 50 mₑ. A heavier mass is only rough, and the interpolation's noise can make it far too light.", "Coordinates of k are in the reciprocal axes of the conventional cell.", "The remaining notes are on the crystal's structure and ground state.", "The gap in r²SCAN is typically 20 to 30% too narrow, by our tests."], "caution": "Some of these results are doubtful; see the notes after them.", "values": {"electron_mass_mₑ": 0.63, "electron_masses_by_direction_mₑ": {"along b": 0.43, "along a": 0.61, "along c": 1.2}, "electron_density_of_states_mass_mₑ": 1.1, "effective_density_of_conduction_states_at_300_K_per_cm3": 2.8e+19, "conduction_bottom_at": "near k = (0.04, 0.44, 0.04)", "distance_to_the_next_conduction_band_eV": 0.0, "hole_mass_mₑ": "over 50", "hole_masses_by_direction_mₑ": {"along b": 34, "along c": "over 50", "along a": "over 50"}, "hole_density_of_states_mass_mₑ": 42, "effective_density_of_valence_states_at_300_K_per_cm3": 6.8e+21, "valence_top_at": "near k = (0.04, 0.44, 0.04)", "distance_to_the_next_valence_band_eV": 0.0}, "structure": {"cell": {"a": 9.262, "b": 5.199, "c": 9.531}, "sites": [["Na", "4c", 0.0448, 0.25, 0.1272], ["Na", "4c", 0.2183, 0.25, 0.7505], ["Na", "4c", 0.397, 0.25, 0.0326], ["Rh", "4c", 0.2215, 0.25, 0.3996], ["H", "4c", 0.1263, 0.25, 0.545], ["H", "4c", 0.3118, 0.25, 0.25], ["H", "8d", 0.1093, 0.0308, 0.3372], ["H", "8d", 0.1694, 0.5225, 0.9635]], "relaxed_in": "r²SCAN", "starting_structure": "a calculated one from the Materials Project"}, "ground_state": {"method": "r²SCAN", "program": "dft", "energy_above_hull_meV_per_atom": 0, "magnetic_order": "none"}, "notes_on_the_results": {"notes": ["Holes, whose edge lies at a point near k = (0.04, 0.44, 0.04): 34.3 mₑ along b, 110 along c and 150 along a, with a harmonic mean of 67. Their density-of-states mass, with all bands and valleys, is 41.7 mₑ. At the edge's own wavevector, the next band lies 0.01 eV lower. Among the states within 0.1 eV of the edge, that vertical distance falls to zero.", "HSE06 puts the valence top at Γ, so the holes' masses may differ from these.", "A check of the slopes at some points suggests that the interpolation makes the holes about 12% too heavy."], "on_the_method": {"known_error": "We have no test on bands as narrow as its holes', whose masses depend strongly on the functional, and whose real carriers often hop as small polarons."}}, "run_times": {"this_property": ["r²SCAN single point with band energies, 6 runs (40 atoms, 24 k-points): from 10 s (bands at 35 k-points) to 32 s (bands at 320 k-points) on 16 vCPUs (AMD EPYC), summing to 2.1 min.", "r²SCAN single point with band energies (40 atoms, 24 k-points, bands at 2 k-points): 17 s on 4 vCPUs (AMD EPYC).", "BoltzTraP2, band interpolation and Boltzmann transport (40 atoms, 18 bands, 499 irreducible k-points): 24 s on 4 vCPUs (Intel Xeon).", "Together these used 36 vCPU-minutes."]}}